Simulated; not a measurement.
{"material": "amorphous SiO₂/largely crystalline HfO₂ with an oxide layer of 50% Ra and 50% Zr", "family": "dipole layers between amorphous silica and largely crystalline hafnia", "design": {"dopant": "Zr", "codopant": "Ra", "share": 50}, "added_cations_1e14_per_cm2": {"Ra": 3.63, "Zr": 3.63}, "method": "Learned potentials made this structure. NEP89 quenched the two films, and PET-MAD relaxed them, and then, with every mass set to 25 u, melted the middle of the stack at 5000 K, held it at 3200 K for 4.5 ps, cooled it to 1400 K in 9 ps and then to 100 K, and relaxed it. r²SCAN at 500 eV (PAW, Γ point, dipole correction) then relaxed it for up to 12 steps, towards 0.12 eV/Å. Atoms tagged 0 stayed where the potentials put them, and those tagged 2 moved as one body. The undoped stacks' and crystalline oxides' values were calculated beforehand in the DFT code, with the same PAW files. A threshold shift is the vacuum step of a blank, which is the same stack with a layer of HfO₂, less this stack's.", "check_against_measurements": "This method missed its check: for six elements, differences between mean shifts were 0.32 V off, where 0.25 was allowed and predicting no change gives 0.44. That supports a large change's direction, and not its size. The other quantities are unchecked. No measured shift was compared for Ra. No measured shift was compared for Zr.", "limits": "There is no silicon channel, gate metal or fixed charge, and the layer was put at the interface by hand. The potentials have no explicit long-range electrostatics. PET-MAD's energies favour large dipoles more than r²SCAN's do, so it probably exaggerates differences between layers. The slab's free faces can set its gap. The melt's height is fixed by an assumed volume for each oxide, which the added thickness mostly repeats.", "note": "This is one small glass. Its step scatters from glass to glass by 0.6 to 1.2 V, depending on the layer, so only the mean of many is a prediction. A state's shares are as the DFT code divides it among the atoms, and another division would give other shares.", "zero_of_the_shifts": "The blank only adds HfO₂ to HfO₂, which should shift nothing, yet its vacuum step lies 0.26 ± 0.05 V from that of the stack with no layer, for an unknown cause. So the zero of these shifts is unsure by about that much, and those from the blank were mostly more negative than the measured ones.", "threshold_shift_of_all_cells_V": {"mean": -0.737, "standard_error": 0.071, "cells": 128, "mean_from_the_stack_with_no_layer": -0.472}, "r2SCAN": {"vacuum_step_hafnia_less_silica_eV": -2.209, "slab_gap_eV": 3.53, "highest_filled_state_shares": {"O": 0.93, "Si": 0.07, "Hf": 0.0, "Zr": 0.0, "Ra": 0.0}, "lowest_empty_state_shares": {"O": 0.39, "Si": 0.0, "Hf": 0.61, "Zr": 0.0, "Ra": 0.0}, "threshold_shift_V": 0.685, "largest_force_left_eV_per_angstrom": 0.641, "dopants": {"Ra": {"effective_coordination_number": 6.54, "oxygen_bond_angstrom": 2.819, "share_of_its_oxygens_on_Si": 0.24, "share_of_its_oxygens_on_Hf": 0.8}, "Zr": {"effective_coordination_number": 5.17, "oxygen_bond_angstrom": 2.091, "share_of_its_oxygens_on_Si": 0.39, "share_of_its_oxygens_on_Hf": 0.65}}, "Si_O_Si_bridges": 43, "oxygens_on_one_Si": 9, "O_O_bonds": 0}, "structure_from_the_learned_potentials": {"cell_angstrom": [10.5, 10.5, 30.0], "elements": "O Si Si O O O Si O O O O Si O Si Si O Si Si O O O Si Si O O O O O O O O O Si O O O Si Si O O O Si O O O O Si O Si O Si O O O O Si O O Si Si O O Si Si O O Si O Si O O O Hf O O Hf O O Hf O O O Hf Hf Hf O O Hf O O Hf O O Hf O O O Hf O O O O O O Hf Hf O O O O O O O O O O O Hf Hf O O O O O O Hf Hf O O Hf O O Hf Hf Hf O O O O Hf O Hf Hf Hf Zr Ra Zr O O O Ra O O Zr Ra O O Zr O O O O O Ra", "tags": "11011110011110101111101110110111100101000000001100000110011111001001000012212211222112212211122211111112211121121222122111212212221122222111122111111111111111111111", "positions_angstrom": [[1.349, 2.442, 9.939], [1.665, 10.226, 8.43], [0.545, 3.571, 9.082], [0.805, 3.039, 13.585], [0.046, 4.535, 10.225], [6.082, 1.886, 12.871], [1.958, 6.904, 11.05], [4.433, 6.752, 5.496], [5.133, 9.379, 5.992], [8.44, 9.245, 10.455], [4.89, 5.612, 9.761], [9.826, 5.716, 10.996], [7.463, 1.001, 14.915], [8.955, 9.348, 7.132], [4.718, 2.294, 12.029], [5.259, 4.156, 5.551], [3.276, 7.385, 12.92], [7.18, 9.032, 11.472], [2.677, 8.129, 14.211], [4.842, 1.506, 10.577], [9.516, 4.922, 12.443], [8.358, 6.497, 8.386], [1.864, 1.706, 13.462], [2.343, 6.065, 12.445], [2.502, 6.447, 9.599], [4.256, 7.725, 7.933], [8.749, 6.379, 9.974], [1.116, 0.892, 12.29], [6.817, 6.023, 8.309], [4.67, 3.885, 11.91], [4.74, 6.769, 13.102], [7.017, 7.55, 12.045], [5.804, 0.476, 9.731], [9.848, 2.943, 8.108], [9.446, 10.3, 8.346], [7.565, 10.169, 12.663], [4.066, 5.213, 5.93], [0.838, 1.121, 10.733], [5.896, 3.523, 7.962], [5.955, 1.586, 6.036], [10.474, 4.151, 5.819], [6.244, 3.152, 6.416], [1.408, 8.662, 8.169], [2.59, 8.597, 5.928], [10.284, 9.016, 6.207], [8.441, 7.936, 7.706], [9.726, 3.581, 13.426], [9.734, 1.099, 10.586], [6.064, 0.06, 6.65], [7.864, 3.404, 6.229], [1.165, 8.214, 6.636], [2.559, 4.74, 5.482], [1.379, 4.453, 7.985], [5.877, 9.602, 10.634], [3.376, 1.942, 12.903], [1.242, 4.994, 6.433], [0.971, 6.608, 6.465], [2.879, 8.192, 11.527], [7.473, 1.16, 13.291], [8.724, 0.18, 9.757], [7.348, 1.026, 9.656], [8.696, 2.3, 13.077], [9.262, 3.897, 6.894], [3.867, 6.323, 8.722], [2.072, 0.777, 7.421], [5.434, 0.229, 8.15], [4.122, 8.143, 6.335], [1.525, 10.351, 10.011], [6.134, 4.733, 9.023], [9.126, 5.378, 7.536], [7.634, 10.082, 6.493], [3.843, 5.244, 7.528], [5.812, 0.378, 16.284], [5.61, 7.87, 22.701], [5.608, 0.094, 22.508], [0.57, 2.687, 19.294], [9.109, 7.87, 22.7], [7.361, 5.384, 24.463], [0.262, 8.216, 18.482], [5.776, 3.707, 19.552], [9.112, 0.093, 22.508], [0.359, 2.943, 24.513], [9.109, 4.091, 24.09], [9.199, 5.708, 20.401], [7.416, 2.608, 18.949], [3.858, 5.385, 24.463], [9.107, 2.62, 22.7], [3.831, 7.605, 18.637], [3.858, 8.193, 24.515], [7.359, 2.942, 24.518], [9.181, 0.053, 20.297], [0.404, 1.314, 20.926], [0.292, 3.487, 17.457], [9.111, 9.34, 24.092], [0.36, 8.192, 24.514], [0.36, 0.135, 24.465], [9.254, 9.568, 18.33], [1.965, 5.351, 20.362], [7.963, 2.775, 17.001], [5.166, 9.007, 19.407], [7.318, 6.402, 20.91], [7.46, 9.44, 20.364], [0.241, 9.326, 20.339], [0.358, 5.385, 24.463], [2.11, 4.09, 24.089], [9.167, 4.702, 17.03], [3.855, 6.342, 20.727], [6.851, 9.225, 17.016], [7.359, 0.133, 24.465], [2.343, 8.791, 19.255], [1.671, 1.084, 18.688], [9.111, 5.344, 22.505], [8.939, 7.2, 19.06], [2.11, 0.093, 22.508], [5.61, 5.344, 22.507], [5.61, 2.619, 22.702], [3.849, 0.908, 20.743], [5.61, 4.091, 24.09], [7.359, 6.755, 22.989], [2.415, 3.537, 19.796], [9.283, 4.008, 14.944], [0.44, 6.712, 20.785], [2.11, 2.619, 22.7], [7.342, 1.475, 20.809], [3.859, 2.943, 24.516], [3.859, 1.504, 22.991], [5.661, 5.473, 20.333], [7.36, 8.192, 24.517], [2.108, 5.344, 22.506], [2.11, 9.34, 24.09], [8.433, 4.471, 18.976], [2.326, 6.158, 18.534], [0.358, 6.754, 22.988], [5.61, 9.341, 24.092], [0.358, 1.504, 22.99], [2.109, 7.871, 22.698], [3.859, 0.134, 24.466], [4.93, 9.764, 14.929], [0.13, 4.262, 20.469], [1.996, 10.477, 20.318], [5.757, 6.627, 18.675], [7.358, 1.505, 22.991], [3.859, 6.755, 22.989], [5.693, 0.187, 20.321], [2.982, 9.579, 15.75], [9.94, 0.762, 16.29], [6.984, 3.524, 15.238], [3.75, 7.838, 16.711], [5.447, 2.445, 15.844], [7.276, 5.184, 16.3], [1.79, 6.096, 15.696], [0.352, 6.97, 11.151], [10.202, 6.393, 17.059], [7.216, 8.282, 18.741], [6.595, 7.477, 14.849], [1.918, 0.842, 14.836], [6.09, 1.112, 18.476], [5.963, 5.384, 11.945], [3.93, 0.278, 17.037], [6.898, 4.375, 10.395], [1.134, 8.921, 16.754], [6.736, 4.781, 13.622], [9.246, 1.661, 19.029], [3.73, 2.75, 17.773]]}, "structure_after_r2SCAN": {"cell_angstrom": [10.5, 10.5, 30.0], "elements": "O Si Si O O O Si O O O O Si O Si Si O Si Si O O O Si Si O O O O O O O O O Si O O O Si Si O O O Si O O O O Si O Si O Si O O O O Si O O Si Si O O Si Si O O Si O Si O O O Hf O O Hf O O Hf O O O Hf Hf Hf O O Hf O O Hf O O Hf O O O Hf O O O O O O Hf Hf O O O O O O O O O O O Hf Hf O O O O O O Hf Hf O O Hf O O Hf Hf Hf O O O O Hf O Hf Hf Hf Zr Ra Zr O O O Ra O O Zr Ra O O Zr O O O O O Ra", "tags": "11011110011110101111101110110111100101000000001100000110011111001001000012212211222112212211122211111112211121121222122111212212221122222111122111111111111111111111", "positions_angstrom": [[1.381, 2.487, 9.949], [1.592, 10.24, 8.413], [0.545, 3.571, 9.082], [0.835, 3.222, 13.406], [0.021, 4.581, 10.174], [6.13, 2.107, 12.719], [2.01, 7.032, 11.072], [4.433, 6.752, 5.496], [5.133, 9.379, 5.992], [8.389, 9.38, 10.444], [4.905, 5.635, 9.735], [9.875, 5.819, 10.928], [7.569, 1.458, 14.792], [8.955, 9.348, 7.132], [4.762, 2.552, 11.911], [5.259, 4.156, 5.551], [3.317, 7.644, 12.924], [7.147, 9.251, 11.484], [2.79, 8.501, 14.178], [4.884, 1.785, 10.439], [9.561, 5.105, 12.375], [8.358, 6.497, 8.386], [1.914, 1.927, 13.327], [2.337, 6.322, 12.543], [2.545, 6.472, 9.648], [4.256, 7.725, 7.933], [8.747, 6.463, 9.965], [1.16, 0.968, 12.267], [6.817, 6.023, 8.309], [4.677, 4.142, 11.909], [4.762, 6.988, 13.105], [6.977, 7.762, 12.008], [5.809, 0.659, 9.691], [9.848, 2.943, 8.108], [9.446, 10.3, 8.346], [7.585, 10.376, 12.664], [4.066, 5.213, 5.93], [0.856, 1.158, 10.716], [5.896, 3.523, 7.962], [5.955, 1.586, 6.036], [10.474, 4.151, 5.819], [6.244, 3.152, 6.416], [1.408, 8.662, 8.169], [2.59, 8.597, 5.928], [10.284, 9.016, 6.207], [8.441, 7.936, 7.706], [9.758, 3.738, 13.273], [9.76, 1.161, 10.538], [6.064, 0.06, 6.65], [7.864, 3.404, 6.229], [1.165, 8.214, 6.636], [2.559, 4.74, 5.482], [1.379, 4.453, 7.985], [5.843, 9.86, 10.689], [3.399, 2.133, 12.717], [1.242, 4.994, 6.433], [0.971, 6.608, 6.465], [2.926, 8.344, 11.467], [7.532, 1.427, 13.161], [8.719, 0.279, 9.715], [7.371, 1.154, 9.553], [8.778, 2.48, 12.8], [9.262, 3.897, 6.894], [3.867, 6.323, 8.722], [1.949, 0.794, 7.389], [5.434, 0.229, 8.15], [4.122, 8.143, 6.335], [1.515, 10.379, 9.992], [6.134, 4.733, 9.023], [9.126, 5.378, 7.536], [7.634, 10.082, 6.493], [3.843, 5.244, 7.528], [5.919, 0.843, 16.142], [5.857, 8.862, 22.583], [5.856, 1.085, 22.39], [0.739, 3.655, 19.057], [9.356, 8.861, 22.582], [7.608, 6.375, 24.344], [0.702, 9.101, 18.701], [6.038, 4.57, 19.511], [9.359, 1.085, 22.39], [0.606, 3.934, 24.394], [9.356, 5.082, 23.971], [9.425, 6.533, 20.205], [7.603, 3.407, 18.827], [4.106, 6.376, 24.345], [9.355, 3.611, 22.582], [4.101, 8.544, 18.593], [4.106, 9.184, 24.397], [7.606, 3.934, 24.4], [9.415, 0.986, 20.22], [0.656, 2.342, 20.818], [0.446, 4.311, 17.195], [9.358, 10.331, 23.973], [0.607, 9.184, 24.396], [0.607, 1.126, 24.347], [9.443, 10.361, 18.451], [2.155, 6.311, 20.238], [7.976, 3.247, 16.894], [5.506, 9.818, 19.332], [7.597, 7.363, 20.731], [7.728, 10.309, 20.357], [0.567, 10.337, 20.375], [0.606, 6.376, 24.345], [2.357, 5.081, 23.971], [9.145, 5.252, 16.649], [4.085, 7.235, 20.505], [7.132, 9.859, 16.945], [7.606, 1.124, 24.347], [2.738, 9.803, 19.368], [1.863, 2.036, 18.572], [9.358, 6.335, 22.387], [9.423, 7.896, 18.749], [2.357, 1.084, 22.39], [5.857, 6.336, 22.388], [5.857, 3.611, 22.584], [4.129, 1.899, 20.635], [5.857, 5.082, 23.972], [7.606, 7.747, 22.871], [2.584, 4.646, 19.362], [9.261, 4.094, 14.784], [0.605, 7.653, 20.738], [2.357, 3.61, 22.582], [7.596, 2.358, 20.714], [4.107, 3.935, 24.397], [4.106, 2.495, 22.873], [5.924, 6.372, 20.173], [7.607, 9.183, 24.398], [2.356, 6.335, 22.388], [2.357, 10.331, 23.972], [8.678, 5.239, 18.784], [2.127, 7.384, 18.554], [0.606, 7.746, 22.87], [5.858, 10.332, 23.973], [0.605, 2.496, 22.872], [2.356, 8.862, 22.58], [4.106, 1.125, 24.348], [5.057, 10.239, 14.818], [0.383, 5.169, 20.368], [2.271, 11.538, 20.242], [6.007, 7.464, 18.534], [7.606, 2.496, 22.873], [4.106, 7.747, 22.87], [5.958, 1.009, 20.238], [3.118, 10.04, 15.654], [10.103, 1.406, 16.277], [7.013, 3.816, 15.053], [3.938, 8.361, 16.679], [5.435, 2.803, 15.62], [7.168, 5.519, 16.091], [1.883, 6.529, 15.842], [0.405, 7.064, 11.052], [9.883, 6.89, 16.046], [7.634, 9.121, 18.691], [6.681, 7.86, 14.847], [2.023, 1.188, 14.758], [6.257, 1.88, 18.452], [5.998, 5.651, 11.877], [4.104, 0.666, 17.016], [6.907, 4.428, 10.394], [1.361, 9.663, 16.903], [6.873, 5.032, 13.447], [9.477, 2.53, 18.912], [4.071, 3.293, 17.768]]}, "run_times": ["melt and quench of 2 cells with the learned potential PET-MAD, 64 runs (164 atoms): 1,951 to 5,797 s each on 4 vCPUs (AMD EPYC, Intel Xeon).", "r²SCAN relaxation, 128 runs (164 atoms): 260 to 1,866 s each on 16 vCPUs (AMD EPYC, Intel Xeon).", "HSE06 single point, 4 runs (164 atoms): 632 to 1,075 s each on 16 vCPUs (AMD EPYC, Intel Xeon)."]}